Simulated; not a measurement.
{"formula": "C7H13ClOPdS", "space_group": "P-1", "property": "orbital make-up of the electronic states", "method": {"name": "r²SCAN+rVV10, with Löwdin's projections of the states", "program": "our DFT code", "known_error": "In our tests on 61 crystals, our DFT code and VASP agreed within 0.05 eV on a centre and 1 point on a share nine times in ten, but another choice of orbitals often changes a share by 10 to 60% of itself, and typically moves a centre by 0.1 eV, or by 0.3 for an early metal's d and 0.7 for a metal's p."}, "notes": ["Our DFT code projects the states on free atoms' orbitals, made orthogonal by Löwdin's method, and our own script averages over energy, so counts and shares are approximate.", "A shell's centre is the mean energy of the middle 80% of its filled states, over all its element's atoms, and its marks are the means around their 10% and 90% points. Its count includes its share of the bonds, so a formally empty shell has one too.", "What a shell has below the lowest energy that is counted, as in the 2s bands of N, O and F, is left out, so its count can be short.", "Energies are from the valence-band top, and states are counted down to −12 eV. A shell may have gaps between its marks, so its centre is a mean and needn't be a level. Weight in a distant band can pull a mark far out, and the centre too.", "The shares of the highest filled and the lowest empty state are means over any states that are degenerate with them. Those within 0.3 eV can differ, since a flatter band nearby can outweigh that state.", "The rest of the states lies in shells that aren't named, such as most elements' outer s, or in no orbital, as between the atoms. Most metals' empty p shells aren't projected on, so their neighbours' counts and shares take in part of that weight.", "The remaining notes are on the crystal's structure and ground state.", "In a crystal of molecules, the gap in r²SCAN+rVV10 was typically 35 to 45% narrower than by G₀W₀ in our tests."], "values": {"filled_shells": {"Pd 4d": {"electrons_per_atom": 8.9, "centre_eV": -1.67, "lower_mark_eV": -4.5, "upper_mark_eV": -0.4}, "H 1s": {"electrons_per_atom": 0.7, "centre_eV": -5.33, "lower_mark_eV": -9.3, "upper_mark_eV": -2.8}, "C 2p": {"electrons_per_atom": 2.9, "centre_eV": -5.03, "lower_mark_eV": -8.0, "upper_mark_eV": -2.5}, "O 2p": {"electrons_per_atom": 4.6, "centre_eV": -3.27, "lower_mark_eV": -6.7, "upper_mark_eV": -0.3}, "S 3p": {"electrons_per_atom": 3.8, "centre_eV": -3.61, "lower_mark_eV": -7.4, "upper_mark_eV": -1.0}, "Cl 3p": {"electrons_per_atom": 5.5, "centre_eV": -2.93, "lower_mark_eV": -4.7, "upper_mark_eV": -0.9}}, "shares_within_0.3_eV_of_the_valence_band_top_percent": {"Pd 4d": 45, "O 2p": 21, "C 2p": 14, "S 3p": 7, "Cl 3p": 5, "H 1s": 2, "the rest": 7}, "shares_within_0.3_eV_of_the_conduction_band_bottom_percent": {"Pd 4d": 33, "C 2p": 23, "S 3p": 13, "Cl 3p": 11, "O 2p": 8, "H 1s": 3, "the rest": 8}, "shares_of_the_highest_filled_state_percent": {"Pd 4d": 61, "C 2p": 10, "S 3p": 8, "Cl 3p": 7, "O 2p": 4, "H 1s": 2, "the rest": 7}, "shares_of_the_lowest_empty_state_percent": {"Pd 4d": 35, "C 2p": 25, "S 3p": 11, "O 2p": 9, "Cl 3p": 9, "H 1s": 3, "the rest": 8}}, "structure": {"cell": {"a": 4.901, "b": 8.87, "c": 11.18, "alpha": 69.5, "beta": 90.49, "gamma": 81.31}, "sites": [["Pd", "2i", 0.2582, 0.489, 0.117], ["H", "2i", 0.0084, 0.4732, 0.6524], ["H", "2i", 0.0966, 0.8301, 0.3967], ["H", "2i", 0.1206, -0.0066, 0.8157], ["H", "2i", 0.1371, 0.1268, 0.426], ["H", "2i", 0.1997, 0.1655, 0.8469], ["H", "2i", 0.2304, 0.8773, 0.0497], ["H", "2i", 0.1928, 0.1285, 0.2678], ["H", "2i", 0.2244, 0.2342, 0.6124], ["H", "2i", 0.2485, 0.5467, 0.4527], ["H", "2i", 0.2344, 0.6284, 0.781], ["H", "2i", 0.371, 0.9208, 0.1787], ["H", "2i", 0.3866, 0.7657, 0.8394], ["H", "2i", 0.4172, -0.0056, 0.3998], ["C", "2i", 0.0244, 0.2244, 0.6547], ["C", "2i", 0.0524, 0.1232, 0.7973], ["C", "2i", 0.1286, 0.6062, 0.3615], ["C", "2i", 0.2313, 0.8508, 0.1525], ["C", "2i", 0.2928, 0.1164, 0.3589], ["C", "2i", 0.4142, 0.6864, 0.7834], ["C", "2i", 0.4804, 0.2412, 0.343], ["O", "2i", 0.458, 0.7203, 0.5656], ["S", "2i", 0.3774, 0.6352, 0.2352], ["Cl", "2i", 0.1398, 0.315, 0.0106]], "relaxed_in": "r²SCAN+rVV10", "starting_structure": "a measured one from the Crystallography Open Database"}, "ground_state": {"method": "r²SCAN+rVV10", "program": "our DFT code", "energy_above_hull_meV_per_atom": 133, "magnetic_order": "none"}, "notes_on_the_results": {"notes": ["The remaining notes are on the crystal's structure and ground state.", "Its volume ends 5% smaller than in the measured structure from which it began. The calculation leaves out thermal and zero-point expansion."]}, "run_times": {"this_property": ["Our DFT code, r²SCAN+rVV10 single point with density of states (48 atoms, 45 k-points, 504-point k-mesh for the density of states): 85 s on 16 vCPUs (AMD EPYC)."]}}